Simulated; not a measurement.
{"formula": "Li2Fe(PO4)2", "space_group": "P-1", "property": "refractive index and optical absorption", "method": {"name": "r²SCAN+U by independent particles, moved to HSE06's gap, without excitons, local fields, phonons or spin–orbit coupling", "program": "dft", "known_error": "We have no test on magnets, and in our tests on 54 other crystals with direct gaps over 1.2 eV, it missed the refractive index measured below the gap by 3% on average."}, "notes": ["In a magnet one shift for all transitions is crude, and those within an ion's own shell, which colour many such crystals, are missing.", "The onsets share the error of HSE06's gap. In our tests on 44 magnetic insulators of 3d metals, HSE06 missed the measured gap, mostly an edge of absorption, by 0.7 eV on average, and was usually too wide.", "The remaining notes are on the crystal's structure and ground state.", "In our tests on oxides, the gap in r²SCAN with a U missed measured ones by 0.5 eV on average, and was about as often too wide as too narrow.", "r²SCAN+U can choose the wrong magnetic order, or give one to a crystal that really has none."], "structure": {"cell": {"a": 4.89, "b": 4.875, "c": 6.939, "alpha": 83.46, "beta": 89.16, "gamma": 60.64}, "sites": [["Li", "2i", 0.3061, 0.3878, 0.7152], ["Fe", "1a", 0, 0, 0], ["P", "2i", 0.3526, 0.2808, 0.2401], ["O", "2i", 0.0676, 0.6045, 0.167], ["O", "2i", 0.3269, 0.009, 0.1662], ["O", "2i", 0.3292, 0.2597, 0.4633], ["O", "2i", 0.3374, 0.7325, 0.8187]], "relaxed_in": "r²SCAN+U (U = 2.5 eV on Fe)", "starting_structure": "a calculated one from the Alexandria database"}, "values": {"refractive_index_at_long_wavelengths": 1.91, "electronic_permittivity": 3.65, "refractive_index_at_589_nm": 2.21, "refractive_index_at_589_nm_by_polarisation": {"at 30° from a": 1.76, "at 37° from c": 1.79, "at 54° from b": 2.9}, "birefringence_at_long_wavelengths": 0.536, "birefringence_at_589_nm": 1.137, "abbe_number": null, "onset_of_direct_absorption_at_1_per_μm_eV": 2.52, "onset_above_band_gap_eV": 0.0, "onset_of_direct_absorption_at_10_per_μm_eV": 2.52, "direct_absorption_at_589_nm_per_μm": 0, "efficiency_of_an_ideal_solar_cell_0.5_μm_thick_by_direct_absorption_percent": 12.1}, "ground_state": {"method": "r²SCAN+U", "program": "dft", "energy_above_hull_meV_per_atom": 80, "magnetic_order": "antiferromagnetic"}, "notes_on_the_results": {"notes": ["Every transition is moved up by 1.04 eV, which makes the least direct gap 2.52 eV, as in HSE06. That is also its band gap.", "The transition across r²SCAN+U's least direct gap is weak: its Kane energy 2|p|²/m is 0.48 eV, as a mean over polarisations. No transition at that point up to 3.0 eV higher has a mean Kane energy of 1 eV. But absorption is strong just above that gap, so the transition across the least direct gap doesn't describe the edge.", "Some polarisation reaches 1 per μm at 2.52 eV, and at 2.68 eV all of them do, a spread of 0.16 eV. The first polarisation lies at 52° from b and the last at 20° from a, 88° apart.", "Up to 10 eV, the mean ε₂, smoothed by 0.1 eV, has peaks of 5.5 at 2.6 eV, 2.1 at 4.2 eV, 1.1 at 6.7 eV and 0.57 at 8.0 eV.", "The mean index rises by 1.5127 from 656 to 486 nm, for an Abbe number of 0.8, which doesn't count, since the crystal absorbs at or near those wavelengths.", "Sunlight (AM1.5G) offers 5.9 mA/cm² above the band gap of 2.52 eV, of which a film 500 nm thick on a mirror, with no reflection at its front, absorbs 5.9. With only the radiative loss of a perfect absorber with that gap, a film's efficiency would be 12.1%."]}, "run_times": {"this_property": ["HSE06 single point with band energies (26 atoms, 30 k-points, bands at 6 k-points, spin-polarised): 52 s on 16 vCPUs (Intel Xeon).", "r²SCAN+U single point with independent-particle optics (26 atoms, 144 k-points, 36-point k-mesh for the optics, 157 bands, k·p interpolation between the k-points, spin-polarised): 1.8 min on 16 vCPUs (Intel Xeon).", "r²SCAN+U single point with independent-particle optics (26 atoms, 144 k-points, 1 k-point for the optics, 43 empty bands, spin-polarised): 53 s on 16 vCPUs (Intel Xeon).", "Together these used 57 vCPU-minutes."]}}